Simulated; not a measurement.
{"material": "amorphous As₅Se₆₈S₂₇", "nominal_atomic_percent": {"As": 5.0, "S": 27.0, "Se": 68.0}, "how_its_cells_were_made": "A learned potential (a NEP) cooled 6 melts of about 100 atoms (starting temperature 1200 K) at 0.7 K/ps, under 0.3 GPa, and another, PET-MAD, annealed them. VASP, in r²SCAN+rVV10 without spin, then relaxed each glass's atoms and volume at 0 K. The melts were cooled under a load, which was chosen to bring six trial glasses near their measured densities. So fast a quench leaves more disorder than a real glass has, and the composition may really crystallise or unmix.", "cell": "Number 5 of 6. One cell's values scatter about the glass's.", "atoms_in_the_cell": {"As": 4, "S": 27, "Se": 67}, "structure": {"method": "A learned potential's quench, last relaxed in r²SCAN+rVV10 by our DFT code.", "cubic_cell_side_angstrom": 14.344, "positions_angstrom": {"As": [[13.36, 12.8, 12.91], [13.52, 7.01, 4.2], [2.19, 7.76, 4.2], [7.26, 7.88, 13.7]], "S": [[3.44, 1.09, 4.94], [3.96, 13.95, 13.25], [9.53, 5.37, 13.44], [8.7, 1.78, 2.3], [9.83, 9.07, 6.18], [12.19, 4.0, 8.25], [0.95, 6.33, 2.91], [10.2, 11.4, 13.14], [2.07, 8.19, 10.11], [5.04, 0.2, 7.82], [8.21, 6.61, 9.13], [2.05, 1.87, 9.29], [6.61, 6.49, 3.08], [12.04, 4.22, 2.91], [11.3, 8.18, 9.88], [12.94, 3.26, 1.38], [9.74, 2.12, 0.6], [6.76, 11.82, 9.04], [4.11, 1.62, 13.23], [13.05, 6.69, 12.44], [11.1, 0.83, 7.2], [11.86, 8.97, 6.4], [0.87, 13.71, 6.01], [4.5, 5.93, 5.38], [8.98, 4.36, 6.51], [0.62, 11.94, 10.04], [3.62, 9.17, 10.87]], "Se": [[8.49, 13.88, 1.92], [9.58, 0.01, 8.62], [14.0, 12.0, 6.68], [11.77, 7.54, 2.54], [12.35, 0.13, 11.47], [13.79, 1.94, 11.95], [8.05, 1.74, 8.95], [3.28, 5.33, 12.66], [12.6, 3.29, 4.91], [12.32, 7.52, 8.07], [1.32, 4.43, 13.62], [14.01, 0.16, 4.3], [3.86, 3.03, 9.75], [1.5, 1.02, 11.27], [6.5, 4.63, 11.65], [7.31, 13.03, 3.68], [7.23, 13.24, 12.42], [5.41, 7.77, 6.31], [8.49, 5.31, 3.01], [9.66, 5.83, 4.96], [5.68, 3.91, 1.0], [6.59, 1.59, 7.11], [14.21, 6.13, 14.27], [2.42, 12.68, 9.19], [3.08, 5.19, 10.32], [9.38, 11.18, 6.6], [7.18, 9.77, 8.64], [1.62, 9.02, 13.71], [12.76, 1.76, 8.24], [12.53, 9.65, 10.99], [8.57, 8.69, 1.21], [13.28, 12.78, 8.76], [1.41, 9.22, 8.1], [3.64, 13.19, 4.41], [1.19, 12.61, 1.37], [6.96, 9.86, 12.34], [13.81, 12.6, 2.96], [8.76, 4.2, 11.71], [3.55, 9.01, 2.58], [5.64, 12.52, 7.19], [0.51, 3.48, 5.23], [10.69, 12.19, 4.85], [7.29, 5.24, 7.55], [3.23, 4.93, 6.91], [2.8, 10.58, 12.47], [9.43, 7.46, 12.72], [3.29, 7.86, 0.55], [0.21, 9.15, 4.55], [4.23, 9.61, 5.53], [11.94, 9.82, 2.06], [5.47, 3.11, 3.17], [6.9, 11.58, 14.0], [11.58, 12.56, 0.19], [10.06, 10.94, 2.96], [7.19, 8.62, 3.09], [11.04, 11.49, 11.13], [6.17, 2.03, 14.05], [6.44, 6.77, 10.31], [11.8, 1.35, 0.95], [5.12, 13.04, 2.67], [0.4, 14.28, 14.24], [0.96, 5.46, 6.61], [13.61, 4.77, 9.67], [12.15, 4.9, 11.6], [5.06, 13.26, 11.44], [3.22, 10.59, 7.79], [3.23, 2.25, 3.15]]}}, "density": {"method": "The volume that VASP's r²SCAN+rVV10 gave after the learned potential's quench.", "known_error": "It was about 4% under the measured density in 32 chalcogenide glasses and films.", "g_per_cm3": 3.63}, "thermal_conductivity": {"method": "Calculated by the harmonic theory of Allen and Feldman, in r²SCAN+rVV10 without spin, by our plane-wave PAW DFT code. That relaxed the cell's atoms again at its volume, to 0.003 eV/Å, and found its force constants by perturbation theory, at 300 eV and Γ. They were interpolated to 4×4×4 wavevectors. The long-ranged forces of the Born charges are left out in this cell, where the filled and empty levels at that k-point, which may be a defect's, lie within 0.5 eV, and the levels there are smeared by 0.05 eV. A mode's diffusivity sums its couplings to the others by the heat flux, and we gave that sum's delta function a Gaussian's standard deviation of 0.4 meV, which is four spacings of the lower half of the modes. The modes have Bose–Einstein statistics, and the structure is frozen at every temperature. Anharmonicity, the long free paths of sound waves, any electrons' heat and a film's interfaces are left out.", "known_error": "It usually reads low, and it failed its check on changes. For about 35 chalcogenide glasses and films at room temperature, it gave a median of about 0.75 of the measured value, and 0.6 to 1.15 for eight in ten. Most bulk selenides read about 0.7, as did Ge₂Sb₂Te₅, the best-measured film, while one laboratory's films and two Te-rich glasses mostly read high. It followed the changes among bulk Ge–Ga–Se glasses, but among like tellurides it did worse than assuming none. Other temperatures are unchecked, and many such glasses soften or crystallise below 600 K.", "at_300_k_w_per_m_k": 0.13, "along_x_y_and_z_at_300_k_w_per_m_k": [0.122, 0.125, 0.142], "by_temperature_w_per_m_k": {"100 K": 0.122, "150 K": 0.126, "200 K": 0.128, "250 K": 0.129, "300 K": 0.13, "400 K": 0.131, "500 K": 0.131, "600 K": 0.131}}, "run_times": ["r²SCAN+rVV10 relaxation, perturbation theory and Allen–Feldman sums in our DFT code (98 atoms): 958 s on 16 vCPUs (AMD EPYC)."]}